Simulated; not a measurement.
{"formula": "As2O5", "space_group": "P4_12_12", "property": "point defect", "of": {"defect": "N on O's site", "site": ["O", "8b", 0.0244, 0.7552, 0.6742]}, "method": {"name": "r²SCAN supercell at one k-point, searched from several starting structures in PBEsol, corrected for its size, and set against HSE06's band edges", "program": "VASP 6.6.1, with our DFT code for the band edges and the permittivity, and pydefect 0.10.1 for the correction", "known_error": "Twenty-four acceptors' levels were 0.26 eV from measured ones on average, and mostly too deep; formation energies were 0.5 eV off for Schottky and Frenkel pairs, nearly all in halides, and a like calculation of neutral oxygen vacancies was 0.8 eV off."}, "notes": ["The remaining notes are on the crystal's structure and ground state.", "A measured crystal that otherwise matches it is reported with a distortion to a lower symmetry, which the calculated one lacks.", "The gap in r²SCAN is typically 20 to 30% too narrow, by our tests."], "caution": "Some of these results are doubtful; see the notes after them.", "structure": {"cell": {"a": 8.609, "c": 4.634}, "sites": [["As", "4a", 0.0978, 0.0978, 0], ["As", "4a", 0.7159, 0.7159, 0], ["O", "4a", 0.4444, 0.4444, 0], ["O", "8b", 0.0244, 0.7552, 0.6742], ["O", "8b", 0.1554, 0.264, 0.7692]], "relaxed_in": "r²SCAN", "starting_structure": "a measured one from the Crystallography Open Database"}, "values": {"host_band_gap_eV": 3.69, "stable_charges": null, "transition_levels": [{"charges": "+3/+1", "above_valence_band_eV": null, "below_conduction_band_eV": null}, {"charges": "+1/0", "above_valence_band_eV": null, "below_conduction_band_eV": null}, {"charges": "0/-1", "above_valence_band_eV": 2.33, "below_conduction_band_eV": 1.35}], "formation_energy_with_fermi_level_at_valence_band_top_eV": {"+3": null, "+2": null, "+1": null, "0": 4.24, "-1": 6.58}, "formation_energy_with_fermi_level_in_mid_gap_eV": null, "growth_for_these_energies": {"chemical_potentials_from_elements_at_0_K_eV": {"N": -1.03, "O": -1.03}, "in_equilibrium_with": ["N₂ gas at 1000 K and 1 bar", "solid AsO₂ from the Materials Project"]}, "unpaired_electrons": {"+3": null, "+1": null, "0": 1, "-1": 0}, "capture_of_a_carrier": {"charge_before": -1, "captures": "hole", "zero_phonon_line_eV": 2.34, "relaxation_energy_eV": null, "mean_phonon_energy_meV": null, "huang_rhys_factor": null, "classical_barrier_to_nonradiative_capture_eV": null, "emission_peak_if_radiative_eV": null, "emission_width_at_300_K_eV": null}}, "ground_state": {"method": "r²SCAN", "program": "our DFT code", "energy_above_hull_meV_per_atom": 0, "magnetic_order": "none"}, "notes_on_the_results": {"notes": ["Charges from +3 to −1 were calculated, in a supercell of 84 atoms whose images lie 9.8 Å apart. There, at one mean-value k-point, away from Γ, VASP relaxed 22 defect structures with PBEsol, and then, with r²SCAN, the best at each charge that the defect held. A relaxation stops, often at its first step in the second functional, once it is predicted to gain under 4 meV more in the first or 8 meV in the second, and that gain is counted. One that runs out of steps may have up to 50 meV left. The size correction (after Kumagai and Oba) uses a static permittivity of 8.1 to 10.7 by axis. Of three sites it is on the one that is lowest at a charge of −1, by 0.19 and 0.53 eV in PBEsol. Its other charges were started only there, and on another site its levels may differ.", "Aligned by the mean electrostatic potential, HSE06's valence-band top lies 0.91 eV below r²SCAN's, and its conduction-band bottom 0.38 eV above r²SCAN's, whose gap is 2.39 eV with the supercell's settings. Unless it is said below, a deep level stays put while those edges move, so its depth changes by that edge's shift.", "At a charge of −1, it has 2 As at 1.71 to 1.79 Å, where O had 2 As at 1.70 to 1.83 Å. At a charge of 0, with one unpaired electron and 82% of the atoms' spin on one N, it has 2 As at 1.81 to 1.89 Å, where O had 2 As at 1.70 to 1.83 Å. At a charge of +3, it has 1 O at 1.17 Å, where O had 2 As at 1.70 to 1.83 Å (of which 2 As are now 2.02 to 2.09 Å away), and lies 0.4 Å off the site, and one O atom has moved 2.1 Å off its site.", "At a charge of +1 it or the atoms near it can rearrange, but the best such structure that was found didn't come out stable: it has 1 O at 1.13 Å, where O had 2 As at 1.70 to 1.83 Å (of which 2 As are now 2.36 to 2.67 Å away), and lies 1.5 Å off the site, and one O atom has moved 1.7 Å off its site.", "By these energies the crystal can't form from O₂ at 1000 K and 1 bar (−1.10 eV for O), so the growth that needs the least of that gas is taken, whether or not it is the best.", "At a charge of −1 the defect can capture a hole from the valence-band top, which frees 2.34 eV. The energy that the atoms then give to phonons is uncertain, since before they move the captured carrier may lie partly in a band, so it isn't given, and nor is what follows from it. Any error in HSE06's gap passes into these energies. The hole is taken from its band's edge, though by this method it first traps itself in this crystal, by 0.80 eV, which would lower the zero-phonon line by as much.", "Where this defect's charge is +3, +2 or +1, an atom has left its site, or a carrier lies some way off, so the defect has no clear centre. The size correction's point charge is then put at whichever of several places, among the defect's parts, makes the correction largest. One point charge describes so extended a defect only roughly, so those energies and their levels are less sure.", "The closed shell at a charge of +1 came out unstable beside a stable open one, from whose structure it wasn't started. So a lower form or spin of it may have been missed, and its energy and levels aren't settled. That charge may be the lowest in mid-gap, so the energy there isn't settled.", "These numbers aren't settled, and are only for information. In mid-gap the formation energy came out at 4.24 eV.", "With the Fermi level near enough to the valence-band top its energy may be below zero, and if so it would form until it had pushed the Fermi level back.", "The size correction reaches 1.5 eV, so the energy at a charge of +3 is less sure. No charge more positive than +3 was calculated, though it may reach one, so a level may be missing, and the formation energy too high. Only the nearest neighbours are listed, so longer bonds may be left out. HSE06 often makes so wide a gap too narrow, by a few tenths of an eV or, in the widest, by over 2 eV, so levels may lie further from one edge or both than is given, and one just inside the true gap may be missed. The edges' error also passes into the formation energies of charged states, and of those with a shallow or localised carrier.", "At one or more charges, the potentials at the distant atoms, on which the correction for the supercell's size is aligned, disagree among themselves. So that correction is unusually uncertain there, and the values that it's likeliest to spoil aren't given.", "With two or more holes, this defect may have a lower structure than the search found, since the atoms around it can then bond or move in more ways than were tried. So the values that this is likeliest to change aren't given, and the others are for the structures that were found."]}, "run_times": {"this_property": ["Our DFT code, r²SCAN single point (28 atoms, 24 k-points): 13 s on 4 vCPUs (AMD EPYC).", "Our DFT code, HSE06 single point (28 atoms, 45 k-points): 75 s on 16 vCPUs (AMD EPYC).", "Our DFT code, r²SCAN single point with band energies (28 atoms, 64 k-points, bands at 4 k-points): 26 s on 4 vCPUs (AMD EPYC).", "Our DFT code, r²SCAN DFPT Γ-point phonons, permittivity and Born charges with their ground state (28 atoms, 54 k-points, further k-points of its own for the field's response): 1.9 min on 16 vCPUs (AMD EPYC).", "pydefect, finite-size charge corrections, 25 runs: 2 to 3 s each on 4 vCPUs, summing to 56 s.", "Its runs, timed or not, include those on the perfect crystal, and any on an element, but not those behind its hull of competing phases."]}}